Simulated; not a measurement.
{"formula": "Ag2CdSnSeS3", "space_group": "Cm", "property": "surface energy and band edges", "of": {"face": "(0 1 0)", "termination": "AgS, with CdSnSeS at 1.90 Å beneath it as cut"}, "method": {"name": "r²SCAN+rVV10 on a slab", "program": "dft"}, "notes": ["The cut parts a slightly buckled plane of atoms, and a face that ends in the whole plane can have very different values.", "The cut breaks 4.1 Ag–S (2.52 Å), 4.1 Ag–Se (2.67 Å) and 4.1 Cd–S (2.55 Å) bonds per nm², for the two new faces together.", "The slab is bare and stoichiometric. A learned potential (PET-OMat) chose its cut and starting positions, from which r²SCAN+rVV10 relaxed it.", "The values leave out spin–orbit coupling.", "The remaining notes are on the crystal's structure and ground state.", "r²SCAN+rVV10 puts Cu's and Ag's filled d levels too high, so such a compound's gap is typically 0.6 to 1.1 eV too narrow, and can close."], "caution": "Some of these results are doubtful; see the notes after them.", "values": {"surface_energy_J_per_m2": null, "ionisation_energy_eV": null, "electron_affinity_eV": null}, "structure": {"cell": {"a": 8.214, "b": 8.092, "c": 7.252, "beta": 124.16}, "sites": [["Ag", "4b", 0, 0.2295, 0], ["Cd", "2a", 0.4849, 0, 0.481], ["Sn", "2a", 0.9853, 0, 0.4856], ["Se", "2a", 0.3576, 0, 0.7452], ["S", "2a", 0.8603, 0, 0.7182], ["S", "4b", 0.3681, 0.261, 0.2417]], "relaxed_in": "r²SCAN+rVV10", "starting_structure": "a calculated one from the Open Quantum Materials Database", "slab": {"atoms": 24, "thickness_A": 12.1, "surface_cell": {"a": 7.25, "b": 7.29, "gamma": 111.2}}}, "ground_state": {"method": "r²SCAN+rVV10", "program": "dft", "energy_above_hull_meV_per_atom": 23, "magnetic_order": "none"}, "notes_on_the_results": {"notes": ["More than 3.5 Å below the face, neighbouring atoms move 0.5 Å against each other as the slab relaxes, so it may no longer be a piece of this crystal. So its figures are unreliable, and none is given as a value."], "on_the_method": {"known_error": "None applies, since it gives no value."}}, "run_times": {"this_property": ["The learned potential PET-OMat, first guess at the structure, which DFT may not use (8 atoms): 15 s on 4 vCPUs (Intel Xeon).", "The learned potential PET-OMat, screening and relaxations of candidate slabs, 4 runs (at most 128 atoms): from 34 s (1 face) to 3.3 min (14 faces) on 16 vCPUs (Intel Xeon), summing to 5.7 min.", "r²SCAN+rVV10 single point, 18 runs: from 19 s (16 atoms, 99 k-points) to 8.0 min (96 atoms, 25 k-points, cell with vacuum) on 16 vCPUs (AMD EPYC), summing to 35 min.", "r²SCAN+rVV10 single point, 4 runs (8 atoms): from 18 s (150 k-points) to 33 s (165 k-points) on 4 vCPUs (AMD EPYC), summing to 1.8 min.", "r²SCAN+rVV10 relaxation in a fixed cell, 5 runs (cell with vacuum): from 47 s (24 atoms, 16 k-points, 5 steps) to 1.9 min (48 atoms, 12 k-points, 7 steps) on 16 vCPUs (AMD EPYC), summing to 6.6 min.", "r²SCAN+rVV10 single point with band energies, 2 runs (48 atoms, 15 k-points, bands at 22 k-points, cell with vacuum): 1.8 to 2.2 min each on 16 vCPUs (AMD EPYC).", "r²SCAN+rVV10 single point with band energies, 2 runs (8 atoms, bands at 1 k-point): 12 s (75 k-points) and 15 s (100 k-points) on 4 vCPUs (AMD EPYC).", "HSE06 single point with band energies (8 atoms, 75 k-points, bands at 1 k-point): 32 s on 16 vCPUs (AMD EPYC).", "HSE06 single point, 2 runs (32 atoms, 6 k-points, cell with vacuum): 15 to 16 min each on 16 vCPUs (AMD EPYC).", "Together these used 22 vCPU-hours.", "These runs were for 6 cuts of its faces together."]}}